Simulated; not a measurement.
{"formula": "Sm3Au3Bi4", "space_group": "I-43d", "property": "point defect", "of": {"defect": "C on Bi's site"}, "method": {"name": "HSE06 supercell at one k-point, with the atoms held where r²SCAN+rVV10 left them after a search in PBEsol, and corrected for its size", "program": "VASP 6.6.1, with our DFT code for the band gap and the permittivities, and pydefect 0.10.1 for the correction"}, "notes": ["Charges from +1 to −1 were calculated, in a supercell of 60 atoms whose images lie 10.1 Å apart. There, at one mean-value k-point, away from Γ, VASP relaxed nine defect structures with PBEsol, and then, with r²SCAN+rVV10, the best at each charge that the defect held. A relaxation stops, often at its first step in the second functional, once it is predicted to gain under 4 meV more in the first or 8 meV in the second, and that gain is counted. One that runs out of steps may have up to 50 meV left. The size correction (after Kumagai and Oba) uses a static permittivity of 36.", "Only the nearest neighbours are listed, so longer bonds may be left out.", "The remaining notes are on the crystal's structure and ground state.", "Sm is calculated as trivalent, with its 4f electrons held in the core, so their moment and levels are left out. Its PAW file is pslibrary's, regenerated with an added f projector that was set by agreement with VASP.", "Sm's empty 4f level may really lie below the conduction band, and narrow the gap.", "Without spin–orbit coupling, the gap in r²SCAN+rVV10 of a compound of Pb, Bi or Po can be far wider than the real one, as it is in PbTe and Bi₂Te₃."], "caution": "Some of these results are doubtful; see the notes after them.", "values": {"host_band_gap_eV": 0.77}, "structure": {"cell": {"a": 10.136}, "sites": [["Sm", "12a", 0.375, 0, 0.25], ["Au", "12b", 0.875, 0, 0.25], ["Bi", "16c", 0.0896, 0.0896, 0.0896]], "relaxed_in": "r²SCAN+rVV10", "starting_structure": "a calculated one from the Materials Project"}, "ground_state": {"method": "r²SCAN+rVV10", "program": "our DFT code", "energy_above_hull_meV_per_atom": 0, "magnetic_order_without_4f_moments": "none"}, "notes_on_the_results": {"notes": ["VASP then ran HSE06 on three of the defect's structures and on the perfect cell, with the atoms held. Those are the states that were stable in r²SCAN or might become so, and the hybrid hasn't tested any other charge. The valence-band top is the perfect cell's highest level, moved by r²SCAN's step from its k-point to the true top, and the gap of 0.8 eV is HSE06's by our DFT code. Spin–orbit coupling is left out, and may narrow that gap by up to about 1 eV. The 4f electrons of Sm are held in the core, so any band edge, level or trapping that they would bring is left out.", "A carrier that is widely spread in r²SCAN isn't shown to be localised in the hybrid. In so small a cell its exchange with itself and the size correction then make its level too deep, so that isn't settled.", "As the Fermi level rises through the gap, the defect's charge seems to go from +1 to −1. (+1/−1) isn't settled, and came out 0.35 eV above the valence-band top and 0.42 eV below the conduction-band bottom. It takes more than one electron at once, but there the charge 0 lies 0.07 eV higher, so near that a negative U isn't shown.", "Counting from the valence-band top, the study from r²SCAN+rVV10's energies, in the same gap, has (+1/0) at 0.19 eV; (0/−1) at 0.20 eV.", "At a charge of −1, it has 3 Au at 2.04 to 2.79 Å and 3 Sm at 2.54 to 2.90 Å, where Bi had 3 Au at 2.86 Å and 6 Sm at 3.44 to 3.58 Å (of which 3 Sm are now 4.12 to 4.42 Å away), and lies 1.2 Å off the site, and one Au atom has moved 2.0 Å towards the defect's site. At a charge of +1, it has 3 Au at 2.20 to 2.30 Å and 3 Sm at 2.77 to 2.99 Å, where Bi had 3 Au at 2.86 Å and 6 Sm at 3.44 to 3.58 Å (of which 3 Sm are now 4.36 to 4.56 Å away), and lies 1.3 Å off the site, and 2 Au atoms have moved 0.7 Å towards the defect's site.", "The remaining notes are on the crystal's structure and ground state.", "A further run in VASP shows that spin–orbit coupling may open, close or invert a gap in the ground state."], "on_the_method": {"known_error": "Only two deep acceptors' levels were checked, which were 0.06 and 0.13 eV deeper than measured."}}, "run_times": {"this_property": ["Our DFT code, r²SCAN single point, 2 runs (20 atoms): 16 s (3×3×3 k-mesh) and 39 s (5×5×5 k-mesh) on 4 vCPUs (Intel Xeon).", "Our DFT code, r²SCAN single point with band energies, 2 runs (20 atoms, 4×4×4 k-mesh): 16 s (bands at 20 k-points) and 30 s (bands at 19 k-points) on 16 vCPUs (Intel Xeon).", "Our DFT code, r²SCAN single point with band energies (20 atoms, 32 k-points, bands at 4 k-points): 34 s on 4 vCPUs (Intel Xeon).", "Our DFT code, HSE06 single point with band energies (20 atoms, 3×3×3 k-mesh, bands at 1 k-point): 1.7 min on 16 vCPUs (AMD EPYC).", "Our DFT code, r²SCAN DFPT Γ-point phonons, permittivity and Born charges with their ground state (20 atoms, 5×5×5 k-mesh, 10×10×10 k-mesh for the field's response in a reduced basis): 19 min on 32 vCPUs (Intel Xeon).", "pydefect, finite-size charge corrections, 10 runs: 1 to 3 s each on 4 vCPUs (AMD EPYC), summing to 20 s.", "Its runs, timed or not, include those on the perfect crystal, and the semilocal search for the defect's structures."]}}